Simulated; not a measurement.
{"what": "The least recoil energy that knocks HfCl off a surface, as in sputtering and in the ion step of plasma atomic layer etching", "surface": "amorphous HfO₂ with 6.7 OH per nm², then modified (OH replaced by Cl: 1 in the cell, or 0.8 per nm²)", "kick": "It's given to the group HfCl, led by its Hf, along the outward normal. All its atoms get the same velocity, whereas a real collision usually hits one. Of a recoil of the Hf alone, only 83% would be the motion of the group as a whole, so its threshold could be quite different.", "series": "Other records change the material, its ending, the modifier, its coverage, the kicked atoms or the angle.", "method": "Born–Oppenheimer molecular dynamics in plane-wave PAW DFT, with r²SCAN in VASP, a cutoff of 400 eV and no dipole correction. It has Γ alone, Gaussian smearing of 0.08 eV, whose free energy it follows, and the PAW files Cl, H, Hf_pv and O.", "search": "The kicked atoms are given one common velocity, and the rest start still, at 0 K. Velocity Verlet moves them on VASP's forces, with no thermostat and a time step that keeps each move under about 0.1 Å. As bonds stretch, the electrons are solved again from spin-polarised starts, and a lower state is taken. A trial near the threshold then goes back to about where that state became the lower. The energy that it still gains is added to the outward motion of the kicked atoms and their ligands. A trial ends once the leading atom has turned back, or has come clear, with whatever it carries, by 2.5 Å more than the covalent radii's sum and at least 4 Å, or by 0.8 Å less once it's over the whole slab and pulled by under 0.2 eV/Å. One that does neither in 1.6 ps or 700 steps, or that nears the slab's next image, counts as not leaving. One that is clear counts as leaving if it has energy to spare. That is its kinetic energy along the normal, less the binding that remains and the numerical drift of the total energy, of which a hot molecule, or one with atoms that weren't kicked, is charged only its rise's share. The binding comes from the slab and the fragment calculated apart, each neutral and as it stands. Kicks are tried until one that takes it off and one that doesn't lie within 6%. That assumes that a stronger kick never does less, which can fail where the atom runs into others or can take them with it. Where that seemed likely, a weaker kick was tried too.", "limits": "This is one site and one direction, and counts only the first flight. What leaves is taken to be neutral, and the electrons stay in their lowest state that was found. Their total spin is free to change, which a real flight may be too quick for, and would then cost more. There are no vibrations, which would spread the threshold, and no spin–orbit coupling, which would lower it for a heavy open-shell atom. It isn't the ion energy at which sputtering begins, since an ion passes on only part of its energy, and that has to be turned outwards.", "check_against_measurements": "Three thresholds in r²SCAN were checked against electron-beam damage. A threshold's largest part is the energy to free an atom, which was checked by 24 elements' cohesive energies, without zero-point or spin–orbit terms. In r²SCAN those are a mean of 0.36 eV (6%) off, and the differences between elements 0.51 eV (25%), of which 94% have the right sign. The three thresholds meet the marks that were set beforehand, and those differences miss theirs, of 20%. Neither check has a surface of this sort, so it's unchecked.", "slab": "Hf₂₈ClH₁₃O₆₂, over 119 Å². The slab was cut from a glass that the learned potential PET-MAD-S 1.6 quenched from the melt, and that r²SCAN+rVV10 relaxed to zero stress. Its lower part is held, and carries three split water molecules. That potential placed the water, and annealed the slab, and r²SCAN+rVV10 then chose among several forms. Of the surface before its modification: This is one patch of 1.2 nm² of one glass, whose sites differ from each other and from other patches'. The modified layer is the lowest, in r²SCAN+rVV10 in our DFT code, of those that learned potentials proposed after 4,725 trial structures. A plasma leaves a layer that is less ordered, and often thicker. Its lattice is r²SCAN+rVV10's, from our DFT code. Its free atoms were relaxed in r²SCAN in VASP, to a largest force of 0.03 eV/Å.", "threshold_in_r²SCAN": {"eV": 9.57, "between_eV": [9.453, 9.973], "found": "where the spare energy vanishes, by interpolation", "the_Hf_leaves_just_above_it_as": "HfCl(OH)₃", "note": "After a kick of 9.453 eV, HfCl(OH)₃ comes clear, but too slowly along the normal to get away. It then still has 0.8 eV of sideways motion, and wasn't followed further, so it might bounce off, and a kick under this threshold remove it in the end."}, "the_kicked_atoms": {"about": "In r²SCAN, before the kick. Bonds are judged by distance, up to 1.25 times the covalent radii's sum, but none is counted between a compound's cations, and only one for an H on a non-metal. Bader's charges scatter by about 0.1 e between like atoms.", "kicked_mass_Da": 213.9, "depth_of_the_Hf_under_the_highest_atom_Å": 2.19, "bonds_to_the_rest_Å": {"Hf–O": [2.04, 2.07, 2.15, 2.19, 2.2, 2.28]}, "bonds_within_the_group_Å": {"Hf–Cl": [2.5]}, "in_the_way": "Going straight, a kicked Hf would pass 2.15 Å from H 95. They're 2.72 Å apart at rest, and their covalent radii sum to 2.06.", "Bader_charges_e": {"the_kicked_Hf": 2.61, "the_whole_group": 1.89, "mean_of_the_atoms_that_hold_it": {"O": -1.31}}, "the_slab's_gap_on_these_k_points_eV": 4.3}, "frozen_removal_energy": {"about": "The energy to take the kicked atoms far away with every atom frozen, theirs and the slab's, as single points on the r²SCAN structure. The slab and the free atoms are each neutral, and each the lowest that a few starting spins led to. The other methods start from r²SCAN's electronic states, and only rVV10 has long-range dispersion. Nothing relaxes, so it's more than a desorption energy.", "eV": {"r²SCAN": 20.82, "r²SCAN+rVV10": 21.17, "PBEsol": 20.64, "RPBE": 18.32, "HSE06": 20.87}, "the_methods": "agree that it costs energy", "spread_eV": 2.85, "spread_%_of_r²SCAN's": 13.7, "moments_in_r²SCAN_μB": {"free HfCl": 1, "the slab that is left": 3.0}}, "trials_in_r²SCAN": [{"kick_eV": 8.035, "outcome": "the Hf turned back", "after_fs": 257, "steps_calculated": 175, "highest_rise_of_the_group's_centre_Å": 2.44, "drift_of_the_total_energy_%_of_the_kick": 4.2}, {"kick_eV": 8.96, "outcome": "the Hf turned back", "after_fs": 372, "steps_calculated": 258, "highest_rise_of_the_group's_centre_Å": 2.89, "drift_of_the_total_energy_%_of_the_kick": 6.1}, {"kick_eV": 9.453, "outcome": "HfCl(OH)₃ comes clear, but would fall back", "after_fs": 1007, "steps_calculated": 687, "highest_rise_of_the_group's_centre_Å": 4.69, "binding_that_remains_eV": 0.05, "spare_eV": -0.14, "drift_of_the_total_energy_%_of_the_kick": 13.5}, {"kick_eV": 9.973, "outcome": "HfCl(OH)₃ leaves", "after_fs": 641, "steps_calculated": 447, "highest_rise_of_the_group's_centre_Å": 5.65, "binding_that_remains_eV": 0.03, "spare_eV": 0.46, "drift_of_the_total_energy_%_of_the_kick": 8.7}, {"kick_eV": 11.1, "outcome": "HfCl(OH)₃ leaves", "after_fs": 594, "steps_calculated": 415, "highest_rise_of_the_group's_centre_Å": 6.53, "binding_that_remains_eV": 0.02, "spare_eV": 0.74, "drift_of_the_total_energy_%_of_the_kick": 8.8}, {"kick_eV": 13.95, "outcome": "HfCl(OH)₄ comes clear, but would fall back", "after_fs": 318, "steps_calculated": 228, "highest_rise_of_the_group's_centre_Å": 5.5, "binding_that_remains_eV": 2.91, "spare_eV": -1.22, "drift_of_the_total_energy_%_of_the_kick": 4.4}, {"kick_eV": 14.72, "outcome": "HfCl(OH)₄ leaves", "after_fs": 318, "steps_calculated": 235, "highest_rise_of_the_group's_centre_Å": 5.87, "kinetic_energy_along_the_normal_eV": 2.46, "binding_that_remains_eV": 2.17, "spare_eV": 0.1, "drift_of_the_total_energy_%_of_the_kick": 4.5}, {"kick_eV": 15.53, "outcome": "HfCl(OH)₄ leaves", "after_fs": 295, "steps_calculated": 228, "highest_rise_of_the_group's_centre_Å": 5.97, "kinetic_energy_along_the_normal_eV": 3.23, "binding_that_remains_eV": 2.59, "spare_eV": 0.47, "drift_of_the_total_energy_%_of_the_kick": 3.9}, {"kick_eV": 17.67, "outcome": "HfCl(OH)₄ leaves", "after_fs": 206, "steps_calculated": 153, "highest_rise_of_the_group's_centre_Å": 5.13, "kinetic_energy_along_the_normal_eV": 5.79, "binding_that_remains_eV": 3.0, "spare_eV": 2.59, "drift_of_the_total_energy_%_of_the_kick": 2.9}, {"kick_eV": 29.45, "outcome": "HfCl(OH)₄ leaves", "after_fs": 143, "steps_calculated": 115, "highest_rise_of_the_group's_centre_Å": 5.19, "kinetic_energy_along_the_normal_eV": 15.96, "binding_that_remains_eV": 2.58, "spare_eV": 13.14, "drift_of_the_total_energy_%_of_the_kick": 1.6}], "the_slowest_flight_that_left": {"about": "In r²SCAN, after the kick of 9.973 eV. The rise, the kinetic energy and the pull are along the normal, for the centre of mass of the kicked atoms with any ligands that hung on them, less any that have broken away. Their moment is that within the PAW spheres, which hold only part of it.", "columns": ["fs", "rise_Å", "kinetic_energy_eV", "the_cell's_potential_energy_eV", "pull_back_eV_per_Å", "moment_μB"], "rows": [[17.8, 0.51, 8.1, 1.43, 5.47, 0.0], [38.8, 1.03, 5.45, 2.89, 4.38, 0.0], [62.8, 1.52, 4.43, 4.47, -0.34, 0.0], [88.3, 2.01, 3.28, 5.71, 5.51, 0.0], [125.8, 2.5, 1.2, 6.95, 2.18, 0.0], [204.44, 3.0, 0.3, 7.37, -0.65, 0.0], [278.85, 3.5, 0.75, 7.26, -0.39, 0.0], [348.23, 4.0, 0.28, 7.36, 2.15, 0.0], [444.31, 4.5, 0.35, 7.16, -0.76, 0.0], [520.62, 5.0, 0.32, 7.61, 1.68, 0.0], [615.68, 5.5, 0.3, 7.51, 1.19, 0.0]], "hardest_pull_eV_per_Å": 5.86, "at_a_rise_of_Å": 2.11, "as_HfCl(OH)₃_comes_clear": {"angle_from_the_normal_deg": 36, "kinetic_energy_of_its_sideways_motion_eV": 0.32, "kinetic_energy_of_its_rotation_and_vibration_eV": 0.97, "kinetic_energy_of_the_slab_eV": 1.47, "largest_move_of_an_atom_of_the_slab_Å": 2.05}}, "tests_of_the_method": {"The frozen removal energy in r²SCAN on a shifted 2×2 mesh": {"eV": 20.82, "difference_eV": 0.0, "difference_%": 0.0}}, "structure": {"about": "In Å, with atoms counted from 0.", "cell": [[11.045, 0.0, 0.0], [-0.301, 10.819, 0.0], [0.0, 0.0, 26.9]], "symbols": ["O", "O", "O", "Hf", "Hf", "O", "O", "O", "Hf", "O", "Hf", "Hf", "O", "O", "O", "O", "O", "Hf", "O", "Hf", "Hf", "O", "O", "O", "O", "O", "O", "Hf", "O", "O", "Hf", "O", "Hf", "Hf", "O", "Hf", "O", "O", "O", "Hf", "O", "H", "H", "O", "H", "H", "O", "H", "H", "O", "Hf", "O", "O", "O", "O", "O", "Hf", "Hf", "O", "O", "Hf", "O", "O", "Hf", "O", "O", "O", "O", "Hf", "O", "Hf", "O", "Hf", "O", "O", "O", "O", "Hf", "O", "Hf", "O", "Hf", "Hf", "O", "O", "O", "O", "Hf", "O", "O", "O", "Hf", "O", "O", "H", "H", "O", "H", "H", "H", "O", "Cl", "H", "H"], "positions": [[4.261, 1.958, 4.916], [9.528, 8.735, 4.066], [10.165, 4.413, 4.75], [1.026, 4.792, 4.981], [-0.088, 9.996, 4.558], [4.146, 7.474, 2.655], [6.901, 8.256, 4.61], [1.971, 3.436, 3.627], [3.057, 7.979, 4.209], [5.046, 4.194, 6.951], [2.333, 1.742, 4.914], [5.618, 2.347, 6.356], [9.872, 0.572, 5.287], [7.57, 2.533, 5.751], [1.544, 9.102, 3.87], [0.983, 5.385, 6.872], [2.018, 6.307, 4.3], [8.725, 8.243, 5.782], [9.403, 6.454, 6.39], [8.717, 4.309, 6.109], [5.617, 9.168, 6.042], [10.53, 9.066, 6.431], [4.279, 2.08, 8.061], [5.564, 0.263, 6.567], [1.72, 0.124, 5.932], [3.958, 7.954, 6.117], [6.887, 7.56, 6.973], [8.797, 1.012, 6.78], [7.66, 9.826, 6.836], [9.74, 2.813, 7.216], [-0.152, 6.857, 7.828], [7.726, 4.499, 7.956], [0.732, 10.249, 7.7], [0.517, 3.438, 7.92], [1.548, 3.061, 6.13], [6.206, 5.764, 7.69], [1.466, 8.172, 7.661], [6.846, 1.814, 8.203], [5.192, 9.052, 8.168], [3.387, 7.977, 8.179], [6.962, 5.309, 5.578], [6.879, 6.044, 4.958], [6.892, 8.544, 3.691], [1.034, 0.885, 3.479], [0.503, 1.544, 3.021], [2.618, 3.776, 3.006], [4.565, 9.685, 4.312], [4.377, 10.627, 4.22], [3.936, 6.808, 2.0], [4.178, 6.116, 8.325], [4.028, 4.005, 8.751], [9.411, 8.089, 8.779], [9.95, 0.168, 8.257], [10.307, 5.039, 8.591], [5.763, 4.239, 9.612], [2.795, 10.169, 8.545], [5.156, 0.3, 8.627], [7.381, 8.693, 8.74], [0.963, 1.474, 8.33], [3.892, 2.862, 11.332], [7.471, 3.124, 9.612], [-0.07, 3.151, 10.218], [0.395, 6.866, 9.906], [4.17, 4.628, 12.744], [6.746, 6.882, 9.46], [0.451, 9.907, 9.721], [4.408, 0.194, 10.508], [6.678, 10.45, 9.485], [10.783, 1.063, 9.978], [8.28, 4.695, 10.791], [10.223, 5.151, 10.57], [8.854, 1.725, 10.246], [2.251, 10.091, 10.742], [2.099, 3.838, 9.15], [6.562, 1.859, 11.083], [7.953, 8.76, 10.807], [3.013, 8.107, 10.233], [10.158, 8.593, 10.732], [5.858, 5.343, 11.843], [7.429, 6.694, 11.37], [5.049, 2.792, 13.574], [7.914, 0.13, 11.121], [4.943, 1.314, 12.09], [1.566, 1.223, 11.054], [9.624, 10.516, 11.362], [6.246, 10.688, 12.674], [0.75, 5.051, 11.791], [1.852, 3.317, 11.15], [9.463, 6.836, 11.585], [3.197, 5.178, 11.001], [0.994, 8.603, 11.841], [1.925, 6.802, 11.361], [2.985, 6.427, 13.134], [2.339, 3.598, 13.225], [1.674, 4.16, 13.645], [5.49, 2.933, 14.42], [6.721, 7.685, 12.942], [6.224, 7.211, 13.628], [5.785, 4.894, 10.917], [6.18, 9.759, 12.98], [3.126, 10.667, 12.679], [5.059, 5.453, 14.935], [3.129, 6.874, 13.976], [2.556, 10.675, 13.458]], "held_atoms": [0, 1, 2, 3, 4, 5, 6, 7, 8, 9, 10, 11, 12, 13, 14, 15, 16, 17, 18, 19, 20, 21, 22, 23, 24, 25, 26, 27, 28, 29, 30, 31, 32, 33, 34, 35, 36, 37, 38, 39, 40, 41, 42, 43, 44, 45, 46, 47, 48], "kicked_atoms": [63, 101], "direction_of_the_kick": [0, 0, 1], "moves_of_over_0.2_Å_by_the_end_of_the_trial_at_9.973_eV": {"O 52": [-0.23, 0.01, 0.09], "O 59": [-0.25, -0.17, 0.84], "Hf 60": [-0.19, -0.09, 0.13], "O 62": [0.24, -0.32, -0.16], "Hf 63": [-1.18, -2.01, 6.08], "O 66": [-0.16, 0.11, 0.11], "Hf 70": [0.1, -0.16, -0.06], "O 71": [-0.03, 0.04, 0.23], "O 73": [0.07, -0.38, 0.01], "O 74": [-0.13, -0.01, 0.17], "O 75": [-0.06, -0.24, 0.07], "O 78": [-2.99, -2.53, 8.94], "Hf 79": [0.1, -0.24, -0.2], "O 80": [-0.08, -1.63, 0.77], "Hf 82": [-0.12, -0.1, 0.29], "O 85": [0.27, 0.03, 0.23], "O 86": [0.17, -0.13, 0.04], "Hf 87": [0.21, 0.0, 0.0], "O 88": [0.12, -0.14, -0.13], "O 89": [-0.02, -0.1, -0.44], "O 90": [-0.08, -0.19, -0.06], "Hf 91": [0.07, -0.21, -0.26], "O 92": [0.28, -2.16, 4.87], "O 93": [1.77, -2.45, 5.22], "H 94": [3.39, -3.15, 4.75], "H 95": [-0.9, -1.66, 0.79], "O 96": [-0.49, -1.47, -0.34], "H 97": [-0.38, -0.76, -0.18], "H 98": [-2.46, -1.41, 10.39], "H 99": [0.11, 0.79, 0.85], "O 100": [-0.17, -0.15, 0.03], "Cl 101": [-4.29, -3.5, 3.47], "H 102": [-0.52, -1.9, 4.11]}}, "run_times": ["r²SCAN relaxation in VASP (104 atoms): 972 s on 32 vCPUs (AMD EPYC).", "single point in VASP (r²SCAN), 12 runs (94 to 104 atoms): 88 to 1,085 s each on 32 vCPUs (AMD EPYC, Intel Xeon).", "single points of a free atom or molecule in VASP, in several spin states (r²SCAN), 9 runs (2 to 10 atoms): 115 to 730 s each on 16 vCPUs (AMD EPYC, Intel Xeon).", "a leg of a r²SCAN trajectory in VASP, 36 runs (104 atoms): 113 to 4,995 s each on 32 vCPUs (AMD EPYC, Intel Xeon).", "single points in VASP (r²SCAN, r²SCAN+rVV10, PBEsol, RPBE), 2 runs (102 to 104 atoms): 160 to 395 s each on 32 vCPUs (AMD EPYC, Intel Xeon).", "single points of a free atom or molecule in VASP, in several spin states (r²SCAN, r²SCAN+rVV10, PBEsol, RPBE) (2 atoms): 144 s on 16 vCPUs (Intel Xeon).", "r²SCAN single point in VASP, with Bader's charges by critic2 (104 atoms): 119 s on 32 vCPUs (AMD EPYC).", "single points in VASP (r²SCAN, HSE06), 2 runs (102 to 104 atoms): 855 to 1,116 s each on 32 vCPUs (AMD EPYC).", "single points of a free atom or molecule in VASP, in several spin states (r²SCAN, HSE06) (2 atoms): 175 s on 16 vCPUs (AMD EPYC)."]}